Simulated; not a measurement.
{"formula": "Na3BiSc2Te6", "space_group": "C2/m", "property": "Bader charges", "method": {"name": "r²SCAN+rVV10, with Bader's analysis of the density", "program": "our DFT code", "known_error": "In our tests on over 100 crystals, our DFT code's and VASP's mean charges of an element differed by 0.01 e in the median, and by about 0.3 e at most, in perchlorates, where our DFT code's match a calculation with all the electrons."}, "notes": ["A Bader charge is not an oxidation state: in a salt it's usually smaller, and in an alloy it also counts how the atoms share the space.", "Our own script averages the atoms' charges, and gives any maximum of the density on a bond between two like atoms of a non-metal or metalloid to those atoms.", "The values leave out spin–orbit coupling.", "The remaining notes are on the crystal's structure and ground state.", "Without spin–orbit coupling, the gap in r²SCAN+rVV10 of a compound of Pb, Bi or Po can be far wider than the real one, as it is in PbTe and Bi₂Te₃.", "With spin–orbit coupling a gap in r²SCAN+rVV10 is usually too narrow, so it needn't be nearer the real one than the gap without."], "values": {"mean_charges_e": {"Na": 0.85, "Bi": 0.9, "Sc": 1.72, "Te": -1.15}, "mean_basin_volumes_Å3": {"Na": 10.1, "Bi": 25.2, "Sc": 12.1, "Te": 46.3}}, "structure": {"cell": {"a": 7.467, "b": 12.938, "c": 7.811, "beta": 108.64}, "sites": [["Na", "2a", 0, 0, 0], ["Na", "4g", 0, 0.3416, 0], ["Bi", "2d", 0, 0.5, 0.5], ["Sc", "4h", 0, 0.1681, 0.5], ["Te", "4i", 0.2261, 0, 0.7254], ["Te", "8j", 0.2491, 0.1742, 0.2717]], "relaxed_in": "r²SCAN+rVV10", "starting_structure": "a calculated one from the Alexandria database"}, "ground_state": {"method": "r²SCAN+rVV10", "program": "our DFT code", "energy_above_hull_meV_per_atom": 9, "magnetic_order": "none"}, "run_times": {"this_property": ["Our DFT code, r²SCAN+rVV10 single point with Bader charges (12 atoms, 5×5×5 k-mesh): 12 s on 16 vCPUs (Intel Xeon)."]}}